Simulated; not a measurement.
{"formula": "Pt8Al21", "space_group": "I4_1/a", "property": "surface energy and work function", "of": {"face": "(1 0 0)", "terminations": ["Al, with Al at 0.12 Å and Al at 0.25 Å beneath it as cut", "Al, with Al at 0.20 Å and Pt2Al3 at 0.51 Å beneath it as cut"]}, "method": {"name": "r²SCAN on a slab", "program": "dft", "known_error": "In our r²SCAN tests, work functions were 0.2 eV too low on average and up to 0.7 (37 faces of 16 crystals), and five elements' mean surface energies within 21% of measurement; compounds' are untested."}, "notes": ["The surface stress is rough: in our test on one face of a metal, it went from 0.8 to 1.9 N/m with the mesh and the thickness.", "The cut breaks 31.8 Al–Al (2.65 to 3.20 Å) and 20.2 Pt–Al (2.56 to 2.70 Å) bonds per nm², for the two new faces together.", "The slab's two sides differ, so its energy and stress are their means, and any pair of numbers is in the order of the terminations.", "The slab is bare and stoichiometric. A learned potential (PET-OMat) chose its cut and starting positions, from which r²SCAN relaxed it, with its middle held. A reconstruction may have been missed, and no other thickness was tried.", "The values leave out spin–orbit coupling."], "caution": "Some of these results are doubtful; see the notes after them.", "values": {"mean_surface_energy_J_per_m2": 1.41, "work_function_eV": [4.17, 4.45], "mean_tensile_surface_stress_averaged_over_directions_N_per_m": 2.2, "outer_atoms_move_out_from_slab_middle_A": [{"Al": -0.18}, {"Al": -0.2}]}, "structure": {"origin_choice": 2, "cell": {"a": 12.962, "c": 10.687}, "sites": [["Pt", "16f", 0.093, 0.119, 0.9704], ["Pt", "16f", 0.0984, 0.4648, 0.6671], ["Al", "4a", 0, 0.25, 0.125], ["Al", "16f", 0.0095, 0.4682, 0.1458], ["Al", "16f", 0.0531, 0.1599, 0.7242], ["Al", "16f", 0.0683, 0.1579, 0.3536], ["Al", "16f", 0.0885, 0.498, 0.4271], ["Al", "16f", 0.2094, 0.0307, 0.1502]], "relaxed_in": "r²SCAN", "starting_structure": "a calculated one from the Materials Project", "slab": {"atoms": 116, "thickness_A": 13.0, "surface_cell": {"a": 10.69, "b": 12.96, "gamma": 90.0}}}, "ground_state": {"method": "r²SCAN", "program": "dft", "energy_above_hull_meV_per_atom": 0, "magnetic_order": "none"}, "notes_on_the_results": {"notes": ["Relaxing forms new Pt–Al bonds of 2.70 Å in place of severed ones.", "It moves Al atoms by up to 1.5 Å, so the values are of a face that has rearranged, and may no longer end as it was cut.", "Another cut of this face gives 1.46 J/m²."]}, "run_times": {"this_property": ["The learned potential PET-OMat, first guess at the structure, which DFT may not use (58 atoms): 22 s on 4 vCPUs (Intel Xeon).", "The learned potential PET-OMat, screening and relaxations of candidate slabs, 8 runs: from 7 s (at most 112 atoms) to 8.7 min (at most 200 atoms, 12 faces) on 16 vCPUs, summing to 15 min.", "r²SCAN relaxation in a fixed cell, 6 runs (116 atoms, cell with vacuum): from 1.9 min (16 k-points, 5 steps) to 4.9 min (12 k-points, 14 steps) on 16 vCPUs (AMD EPYC), summing to 19 min.", "r²SCAN single point, 9 runs: from 2.3 min (116 atoms, 36 k-points, cell with vacuum) to 5.8 min (116 atoms, 30 k-points, cell with vacuum) on 16 vCPUs, summing to 30 min.", "Together these used 17 vCPU-hours.", "These runs were for 6 cuts of its faces together."]}}